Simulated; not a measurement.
{"formula": "CsF", "space_group": "Fm-3m", "property": "the band gap as a Kohn–Sham gap plus an explicit derivative discontinuity", "method": {"name": "the GLLB-SC potential, starting from the crystal as relaxed in r²SCAN", "program": "GPAW 26.7.0", "run_in": "GLLB-SC", "in_general": "Kuisma and colleagues' potential (2010) models exact exchange, and jumps when an electron is added. It runs self-consistently on the ground state's structure, in any antiferromagnetic order, without spin–orbit coupling. Against measured gaps (Tran and Blaha's list, 2017), at measured cells, ours err by 0.35 eV without bias for 29 common s–p semiconductors. They average 0.8 eV too high for 19 wide-gap insulators, and 0.9 too low for four copper(I) compounds. GPAW gives the levels and the discontinuity, and our own scripts find the band edges. Any check in JDFTx uses pseudopotentials from an atomic solver of our own, since it can't read GPAW's files."}, "values": {"band_gap_in_GLLB-SC_in_eV": 10.51, "excess_of_the_least_direct_gap_over_the_band_gap_in_GLLB-SC_in_eV": 0.2}, "structure": {"cell": {"a": 6.012}, "sites": [["Cs", "4a", 0, 0, 0], ["F", "4b", 0.5, 0.5, 0.5]], "relaxed_in": "r²SCAN", "starting_structure": "a measured one from the Crystallography Open Database"}, "notes_on_the_results": {"notes": ["Band gap in GLLB-SC, by GPAW, on the structure that r²SCAN gave: 10.51 eV, indirect, from X to Γ. The least direct gap is 10.71 eV, at X.", "The Kohn–Sham levels lie 7.62 eV apart, and the derivative discontinuity raises the empty ones by 2.89 eV.", "Band gap in r²SCAN itself, by our DFT code in the ground state: 6.14 eV, indirect, from X to Γ."]}, "run_times": {"this_calculation": ["GPAW, GLLB-SC ground state and band-edge search (2 atoms, 6×6×6 k-mesh): 20 s on 16 vCPUs (AMD EPYC)."]}}